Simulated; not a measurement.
{"formula": "Sr3Ga3Si2", "space_group": "Cmcm", "property": "optical response and colour of a metal", "method": {"name": "r²SCAN", "program": "dft", "known_error": "In our tests on 21 metals, its reflectance near 633 nm missed the measured one by 4 percentage points in the median, but by 19 to 28 in copper, TiN and AuAl₂, and in an earlier test by 38 in VN."}, "notes": ["The spectrum is that of independent particles, without local fields or spin–orbit coupling. The free electrons' damping isn't calculated, but taken as 0.1 eV. The transitions between bands are smeared by 0.1 eV, and their lifetimes, which would smooth peaks and dips, are left out.", "A reflectance is a flat surface's at normal incidence, and the colour is that of its mirror reflection in daylight. They and ε are means over polarisations. The film is free-standing and has that mean ε, and the sunlight is AM1.5G. The sphere is far smaller than the wavelength, and a value for a range is a mean over photon energy. The dip is the lowest clear local minimum from 390 to 750 nm, and its place is only rough.", "The lowest plasmon is taken as the first energy at which ε₁ rises through zero with an ε₂ under 2, or under 5 if that zero is sharp. The strongest peak of energy loss can lie far higher. Over 8 eV ε₁ often grazes zero, so the plasmon can be many eV wide, and another zero could have counted. Its energy hasn't been tested against measurement."], "values": {"unscreened_plasma_energy_of_free_electrons_eV": 2.59, "least_unscreened_plasma_energy_over_polarisations_eV": 1.32, "polarisation_of_plasmon_and_onset": "along a", "lowest_plasmon_eV": 12.4, "interband_onset_eV": null, "reflectance_percent": {"450 nm": 47, "550 nm": 43, "633 nm": 45, "650 nm": 44}, "permittivity_at_633_nm": {"ε1": 6.5, "ε2": 15}, "dip_in_reflectance": {"wavelength_nm": 740, "reflectance_percent": 43}, "interband_ε2": {"0.5 eV": 14, "0.75 eV": 21, "1 eV": 18, "1.25 eV": 20, "1.5 eV": 15, "2 eV": 15, "3 eV": 14, "5 eV": 6.5}, "colour_CIELAB": {"L*": 72, "a*": 2, "b*": -3, "C*": 4}, "sunlight_absorbed_by_an_opaque_piece_percent": 54, "daylight_through_a_10_nm_film_percent": 30, "width_of_hyperbolic_range_eV": 0.38, "absorption_of_a_small_sphere_in_water_um2_per_um3": {"400 to 700 nm": 14, "700 to 1350 nm": 6.1}, "mean_interband_ε2_from_800_to_2500_nm": 18}, "structure": {"cell": {"a": 4.182, "b": 12.02, "c": 16.292}, "sites": [["Sr", "4c", 0, 0.0356, 0.25], ["Sr", "8f", 0, 0.3397, 0.0927], ["Ga", "4c", 0, 0.7576, 0.25], ["Ga", "8f", 0, 0.0664, 0.0552], ["Si", "8f", 0, 0.3662, 0.6186]], "relaxed_in": "r²SCAN", "starting_structure": "a calculated one from the Alexandria database"}, "ground_state": {"method": "r²SCAN", "program": "dft", "energy_above_hull_meV_per_atom": 54, "magnetic_order": "none"}, "notes_on_the_results": {"notes": ["The free electrons' plasma energy is 2.59 eV (3.7 along a, 2.1 along b and 1.3 along c). The plasmon is given for light polarised along a, where the crystal conducts best. That polarisation's ε₁ first rises through zero at 0.90 eV, but with an ε₂ of 9.1 that is too damped to count as a plasmon. The lowest zero that is sharp, or has little loss, is the plasmon at 12.40 eV.", "Up to 8 eV, the mean ε₂ of the transitions between bands has a local peak of 21 at 0.8 eV. For light polarised along a, the ε₂ of the transitions between bands is already over 1 at 0.3 eV, the lowest energy that is looked at, so no onset is given. A clear window, in which it stays under 1 just above the plasmon, is looked for only where the plasmon lies under 5 eV.", "At 633 nm, by axis, ε is 9.3 + 18i along a, 8.5 + 10i along b and 1.8 + 17i along c. Depending on the polarisation, it reflects 47% along a, 37% along b and 50% along c, a contrast of 13 points.", "The absorption of a small sphere of it in water has no strong, clear peak between 0.5 and 5 eV, but rises to 78 μm² per μm³ by 5 eV. The sphere's plasmon needs ε₁ near −3.5 and a small ε₂.", "From 0.3 eV, the lowest energy that is looked at, to 0.68 eV the crystal is hyperbolic: ε₁ is negative for one polarisation and positive for another, and in both larger in size than ε₂. The loss matters least at 0.45 eV, where ε is −48 + 21i along a, 7.6 + 21i along b and 33 + 15i along c. Its upper end is set by the negative ε₁, and just beyond it ε is −11 + 12i along a."]}, "run_times": {"this_property": ["r²SCAN single point with independent-particle optics (16 atoms, 225 k-points, 223 bands, k·p interpolation between the k-points): 62 s on 16 vCPUs (AMD EPYC)."]}}